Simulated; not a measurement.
{"property": "XPS core-level shifts at a defect", "host": "germanium", "formula": "Ge", "space_group": "Fd-3m", "defect": "As on a site of Ge next to an interstitial O", "symbol": "As_Ge–O_i(+1)", "charge": 1, "series": ["Core-level shifts of O in germanium", "Core-level shifts of As in germanium", "Core-level shifts of the host's atoms around a guest on a site of Ge next to an interstitial O in germanium"], "method": "Every value is calculated by DFT, and not measured, in the plane-wave PAW program VASP 6.6.1. The cell has 216 sites, on the measured lattice (at 298 K, doi:10.1107/S0021889875010965), with one mean-value k-point, a cutoff of 410 eV, a finer grid for the density than usual and the PAW files As_GW, Ge_GW and O. The Ge that gets a hole has Ge_d_GW instead, whose d shell is in the valence, both with the hole and without, but not in the relaxation or the table of atoms. The start is the lowest state of this charge in an earlier search of many sites, shapes and spins, in r²SCAN and HSE06. Its relaxation is in the meta-GGA r²SCAN, as a closed shell. That state's bonds, charges and core levels are used to choose at most three atoms, within 5.5 Å of the defect. On that structure, r²SCAN, the screened hybrid HSE06 and the GGA PBEsol give each one's binding energy as the difference of two total energies (ΔSCF), without and with a whole core hole. Its electron leaves the cell, the valence electrons relax, and the atoms and the other core electrons are held. The hole has no spin, and there is no spin–orbit coupling. Such an energy holds a constant of the PAW file, so only its shift is given, from a reference in the same supercell. Our own code aligns each cell with the perfect one by its far atoms' core levels, and takes out the potential of a charged defect's images, as Kumagai and Oba's point charges (Phys. Rev. B 89, 195205) in the crystal's calculated static permittivity. Bader charges are from critic2, with the smooth valence density summed in the whole density's basins, so they can differ from all-electron ones. The warm-ups start from neutral atoms' density, which in a charged cell draws a harmless warning from VASP's mixer (BRMIX).", "definitions": "A positive shift is to a higher binding energy. It's that between two peaks of one sample, with one Fermi level, in the limit of few defects. A defect that moves the Fermi level also moves all the peaks together, which isn't counted. A charged defect's own potential is counted, with no screening by free carriers or by a nearby defect of the other sign. The initial-state part is from the Kohn–Sham core level in the ground state, and the screening part is the rest, which is negative where the electrons screen the hole better than at the reference. The final state is the one that an SCF with a closed shell reached, and there are no satellites, widths or intensities. Few atoms lie beside a dilute defect, so a shift doesn't show that its peak could be seen. A small v is a vacancy.", "lab_check": "This method missed its lab check, whose mark was a mean miss of 25%. On 36 shifts of a host's atom with one or two known bonds changed, r²SCAN's mean miss was 0.63 eV, or 56% of the measured shifts' mean size (59% in HSE06 and 52% in PBEsol). Of the 34 that were measured at 0.3 eV or more, it gave 33 the right sign and 1 almost no shift, but it gave the smaller shift of Si–H in silicon the wrong sign. All are lines of O, C, Si, Ge or As, so no metal's line was checked, and none was measured at a lone defect in a bulk crystal. They are of the same bond at a surface, at an interface or in a film, where its strain, screening and charge differ. Our shift was too large in 13 of the 14 where our defect was charged (mostly O–H), and too small in 15 of the 22 where it was neutral. On 6 shifts between two forms of a guest, mostly in heavily doped or implanted samples, r²SCAN's mean miss was 2.55 eV (89%), with every sign right. Most of that miss is from two shifts in SiO₂ between forms of opposite charge, which it made about 2.5 times too large.", "known_error": "In our tests in r²SCAN, a cell about twice as large moved 35 shifts at 16 charged defects by a mean 0.02 eV (1.5% of their mean size) and at most 0.08, and 12 shifts at 6 neutral ones by a mean 0.04 eV (6%) and at most 0.15, at a deep defect in silicon. A cutoff of 600 eV with harder PAW files for the light elements moved 20 shifts by a mean 0.01 eV (0.7%). Like atoms' core levels in the perfect cells differ by up to 0.04 eV, and mostly by under 0.01, so a shift of under 0.1 eV means little. Searching 61 defects again, with three times the random moves, found a lower state at 7 of their 183 stable charges (4%).", "notes": ["With one k-point, atoms that should be alike beside a deep defect in silicon can differ in their places and shifts, and the most shifted of them is the one given. This host's narrow gap probably gives it the same error.", "This PAW file for As freezes the shallow 3d shell that holds the hole, which can put its shifts off, above all beside O or F. "], "lines": [{"line": "O 1s", "atom": "O1", "which": "the defect's own O", "neighbours_in_r²SCAN": "2 Ge at 1.78 to 1.80 Å", "Bader_charge_in_r²SCAN_e": -1.21, "against": "the line of O_i(0) in the same crystal", "shift_eV": {"r²SCAN": 0.36, "HSE06": 0.37, "PBEsol": 0.33}, "agreement_between_methods": "The three methods agree on the sign. They span 0.04 eV, or 11% of their mean size.", "parts_in_r²SCAN_eV": {"initial_state": 0.36, "screening": 0.0}, "alignment_and_images_included_in_r²SCAN_eV": 0.15, "reference_sites_in_r²SCAN": [{"neighbours": "2 Ge at 1.79 Å", "Bader_charge_e": -1.22}]}, {"line": "As 3d", "atom": "As2", "which": "the defect's own As", "neighbours_in_r²SCAN": "4 Ge at 2.44 to 2.50 Å and 1 O at 2.85 Å", "Bader_charge_in_r²SCAN_e": -0.39, "against": "the line of As_Ge(+1) in the same crystal", "note": "With the hole in the reference the lowest empty level lies only 0.17 eV in PBEsol above the highest filled one, at this k-point. So some charge may have fallen towards that hole, or another final state may lie close by, and this shift is less sure.", "shift_eV": {"r²SCAN": -0.15, "HSE06": -0.15, "PBEsol": -0.13}, "agreement_between_methods": "The three methods agree on the sign. They span 0.02 eV, or 14% of their mean size.", "parts_in_r²SCAN_eV": {"initial_state": -0.16, "screening": 0.01}, "alignment_and_images_included_in_r²SCAN_eV": 0.01, "reference_sites_in_r²SCAN": [{"neighbours": "4 Ge at 2.49 to 2.50 Å", "Bader_charge_e": -0.42}]}, {"line": "Ge 2p", "atom": "Ge3", "which": "the Ge whose bonds the defect changes most, or one of several such, which is on or near a site of its own, 1.8 Å from the nearest part of the defect", "neighbours_in_r²SCAN": "1 O at 1.78 Å, 2 Ge at 2.43 to 2.44 Å and 1 As at 2.46 Å", "Bader_charge_in_r²SCAN_e": 0.7, "against": "the line of Ge in the perfect crystal", "shift_eV": {"r²SCAN": 0.8, "HSE06": 0.82, "PBEsol": 0.7}, "agreement_between_methods": "The three methods agree on the sign. They span 0.12 eV, or 16% of their mean size.", "parts_in_r²SCAN_eV": {"initial_state": 0.52, "screening": 0.28}, "alignment_and_images_included_in_r²SCAN_eV": 0.16, "reference_sites_in_r²SCAN": [{"neighbours": "4 Ge at 2.45 Å", "Bader_charge_e": 0.0}]}], "structure_in_r²SCAN": {"shape": "One O lies between the sites, with 2 Ge at 1.78 to 1.80 Å. One As lies on a 4-fold site of Ge, with 4 Ge at 2.44 to 2.50 Å and 1 O at 2.85 Å. Those two atoms are 2.85 Å apart. Of the host's other atoms, these have drawn apart: Ge–Ge from 2.45 to 3.33 Å.", "largest_force_eV_per_Å": 0.03, "triplet_above_the_closed_shell_at_this_structure_and_k_point_eV": 0.72, "references": {"As_Ge(+1)": "One As lies on a 4-fold site of Ge, with 4 Ge at 2.49 to 2.50 Å.", "O_i(0)": "One O lies between the sites, with 2 Ge at 1.79 Å. Of the host's other atoms, these have drawn apart: Ge–Ge from 2.45 to 3.36 Å."}, "primitive_cell_Å": ["0.0000 2.8289 -2.8289", "-2.8285 -2.8288 0.0000", "0.0000 2.8289 2.8289"], "supercell_matrix": [[3, 6, 3], [3, 0, 3], [3, 0, -3]], "nearest_image_Å": 17}, "run_times": ["r²SCAN relaxation in VASP, with core levels and a triplet's single point, 2 runs (216 to 217 atoms): 1,334 to 3,515 s each on 16 vCPUs (AMD EPYC).", "r²SCAN relaxation of the perfect cell in VASP, with core levels (216 atoms): 403 s on 16 vCPUs (AMD EPYC).", "r²SCAN relaxation in VASP, with no result: 1,777 s on 16 vCPUs (Intel Xeon).", "r²SCAN relaxation in VASP, with core levels and a triplet's single point (217 atoms): 1,812 s on 32 vCPUs (AMD EPYC).", "r²SCAN single point in VASP, and its Bader charges in critic2, 4 runs (216 to 217 atoms): 732 to 1,158 s each on 16 vCPUs (AMD EPYC, Intel Xeon).", "r²SCAN single points without a core hole and with each, in VASP, from a semilocal warm-up, 5 runs (216 to 217 atoms): 807 to 2,022 s each on 16 vCPUs (AMD EPYC, Intel Xeon).", "HSE06 single point without a core hole, in VASP, from a semilocal warm-up, 6 runs (216 to 217 atoms): 1,335 to 3,461 s each on 16 vCPUs (AMD EPYC, Intel Xeon).", "HSE06 single point with a core hole, in VASP, from a semilocal warm-up, 6 runs (216 to 217 atoms): 1,801 to 2,705 s each on 16 vCPUs (AMD EPYC).", "PBEsol single points without a core hole and with each, in VASP, from a semilocal warm-up, 5 runs (216 to 217 atoms): 379 to 967 s each on 16 vCPUs (AMD EPYC).", "PBEsol single point without a core hole, in VASP, from a semilocal warm-up (216 atoms): 180 s on 16 vCPUs (AMD EPYC)."]}